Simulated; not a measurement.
{"title": "SiHCl(g) → SiHCl*, at an atom of a step's edge and a top atom bonded to it (bare C and bare Si) on otherwise H-covered 4H-SiC(0001) with bilayer steps", "sort": "addition to dangling bonds", "process": "epitaxy on 4H-SiC from the vapour, or its doping, pretreatment or contamination", "equation": "SiHCl(g) → SiHCl*", "surface": "H-covered 4H-SiC(0001) with bilayer steps: the face that ends in Si, with a strip of the top bilayer, four zigzag chains wide, that runs along ⟨11-20⟩ and repeats every eight. The slab is two atomic layers thinner between the strips. The site is at the edge that ends in atoms with one dangling bond each. At the other edge, a top atom of Si is bonded to the lower terrace, and one of C bears two H. The terraces are far narrower than an off-axis wafer's, and only one of the polytype's two sorts of bilayer is on top. Each dangling bond bears H, except at the reacting site. The site is an atom of a step's edge and a top atom bonded to it (C and Si), which are bare. What it costs to uncover a site isn't counted. In the equation, * marks a group on the surface.", "molecules": ["chlorosilylene"], "series": [{"series": "addition to dangling bonds, as the site changes (reaction: SiHCl(g) → SiHCl*; crystal: 4H-SiC; face: (0001) with bilayer steps; cover of the other sites: H)", "what_changes": "the site", "here": "at an atom of a step's edge and a top atom bonded to it (bare C and bare Si)"}, {"series": "addition to dangling bonds, as the reaction changes (crystal: 4H-SiC; face: (0001) with bilayer steps; cover of the other sites: H; at an atom of a step's edge and a top atom bonded to it (bare C and bare Si))", "what_changes": "the reaction", "here": "SiHCl(g) → SiHCl*"}, {"series": "addition to dangling bonds, as the face changes (reaction: SiHCl(g) → SiHCl*; crystal: 4H-SiC; cover of the other sites: H; site: an atom of a step's edge and a top atom bonded to it)", "what_changes": "the face", "here": "(0001) with bilayer steps, at an atom of a step's edge and a top atom bonded to it (bare C and bare Si)"}], "method": {"slab": "The slab has 6 atomic layers, and was built at the bulk's r²SCAN+rVV10 lattice constants. Its lowest two layers are held, as is the underside's ending of H. The top's reconstruction and cover were chosen, and weren't tested against others. For this record DFT relaxed all but the 96 held atoms of the slab's 222 (Si₈₀C₈₀H₆₂), in a periodic cell of 12.30 by 21.30 Å at 90° (2.62 nm²) that is 22.5 Å high.", "dft": "Plane-wave PAW DFT in our DFT code, with a cutoff of 510 eV (around which the plane waves fade out), the single k-point (0.25, 0.25), Gaussian smearing of 0.02 eV and a dipole correction. Each gas is one molecule in a box, at the same cutoff. Structures were converged on r²SCAN+rVV10's own forces, to 0.03 eV/Å unless a doubt says otherwise, by our optimiser, in which a learned potential only chooses the next point. Each energy is then a single point with a search for lower electronic states, magnetic ones included. The values in HSE06-D3(BJ), rev-vdW-DF2, RPBE and ωB97M-V are such single points on r²SCAN+rVV10's structures, and not those methods' own minima or saddles. RPBE has no dispersion term, so can put a state that dispersion binds, as it does a large adsorbed molecule, far too high.", "search": "Paths were searched with the potential PET-MAD (PET-MAD-S 1.6, learned from r²SCAN without spin), with D3(BJ) added. From 1 choice of reacting atoms it relaxed 112 poses with the bonds half made, tried to climb from 8 of them to saddles, and drove the bonds from 10 other starts, and found 13 paths, repeats included. One of the lowest paths was then tried in DFT. A lower path, or another reaction altogether, may exist. Any barrier between the gas and the path's start wasn't searched for in DFT.", "zero_point_terms": "They are harmonic, from the vibrations of 13 atoms at and around the reacting bonds, with all the others held. Each is for r²SCAN+rVV10's own states, and needn't suit a method whose value is between others."}, "known_errors": ["This sort of step missed our check against measurements. Against the measured activation energy of acetylene's sticking on Si(001), with zero-point terms added and the lowest of our mechanisms, r²SCAN+rVV10 was 0.50 eV too low (311% of its size). On the same structures the error was 0.48 eV (302%) in HSE06-D3(BJ), 0.41 eV (255%) in rev-vdW-DF2, 0.01 eV (6%) in RPBE. An apparent activation energy of sticking is only a rough measure of the saddle's energy from the gas.", "In 94 random steps of this kind, a second search with two to four times the tries found a path more than 0.1 eV lower, or one with no barrier, in 6, where barriers averaged 1.0 eV. Six slower ones hadn't ended, and neither search can find a mechanism that wasn't among its routes.", "On our structures, mostly of non-metals, VASP's single points repeated 133 of r²SCAN+rVV10's barriers to 0.008 eV on average (1% of their mean size), and 159 reaction energies to 0.012 eV (1%). A finer k-mesh moved such values by under 0.01 eV on average (under 1%), and by 0.17 eV at most.", "Energies are electronic ones, extrapolated to no smearing, with no zero-point, thermal or entropy terms and no spin–orbit coupling. They hold for this slab and coverage, and the slab's size wasn't varied for this case."], "reacting_bonds": {"site_and_mechanism": "the Si atom bridges the two sites", "bonds_to_form": ["Si223–C30", "Si223–Si15"]}, "outcome": "No barrier was found along this path. DFT followed it downhill to the reacted state. It starts 0.34 eV below the reactants apart, with the gas's nearest atom 3.7 Å from one of the surface's.", "values": [{"quantity": "barrier from the path's start to its end", "definition": "No saddle was found, in r²SCAN+rVV10. The other methods didn't test that.", "eV": {"r²SCAN+rVV10": 0.0}}, {"quantity": "reaction energy", "definition": "The energy of the path's end less that of the reactants apart. It's negative where the step releases energy. The product is the minimum in which this path ends, and may not be the lowest.", "eV": {"r²SCAN+rVV10": -3.16, "HSE06-D3(BJ)": -3.3, "rev-vdW-DF2": -2.8, "RPBE": -2.2, "ωB97M-V": -2.9}, "agreement": "The slab's 4 methods with dispersion agree on the sign, and span 0.50 eV, or 16% of r²SCAN+rVV10's value. RPBE, without dispersion, has the same sign as r²SCAN+rVV10.", "zero_point_term_to_add_eV": {"r²SCAN+rVV10": 0.12}}], "states": {"about": "All of these are r²SCAN+rVV10's, unless a key names another method. An atom's number is its place in the cell, and a bonded neighbour is any atom within about 1.3 times the sum of the covalent radii, which at a saddle can be a mere contact. Energies count from the surface before the step, with any arriving gas far away. Stiff vibrations are the harmonic ones above 1300 cm⁻¹, of the atoms around the reacting bonds alone. Bader's charges are left out where their basins were doubtful, and on a slab with covalent bonds between like atoms, where their signs can mislead. Löwdin's are on another scale, and are too positive by the electrons that their orbitals miss, as their mean shows. A slab's gap and edges are those of the whole thin slab at its k-points, surface states and underside included, so they aren't the material's own. Those points omit Γ, so they can overstate even the slab's gap, and serve only to compare states. Where a molecule has no bound empty level, its LUMO is a state of its box. The dipole is the whole cell's, and is positive where its positive end is on top.", "in_order": [{"state": "the surface before the step", "is": "a minimum", "stiff_vibrations_per_cm": [2165, 3042], "bonded_neighbours_Å": {"Si15": "C30 1.73, C31 1.83, C27 1.84", "C30": "Si15 1.73, Si14 1.83, Si46 1.84"}, "loewdin_charges_e": {"Si15": 1.16, "C30": -1.04, "mean of all atoms": 0.04}, "gap_eV": {"r²SCAN+rVV10": 2.05, "HSE06-D3(BJ)": 2.69}, "band_edges_from_the_vacuum_eV": {"r²SCAN+rVV10": {"highest_filled": -5.47, "lowest_empty": -3.43}, "HSE06-D3(BJ)": {"highest_filled": -5.84, "lowest_empty": -3.14}}, "dipole_e_Å": -2.35}, {"state": "the arriving gas", "is": "a molecule of SiHCl", "stiff_vibrations_per_cm": [2000], "bonded_neighbours_Å": {"Si223": "H225 1.53, Cl224 2.08"}, "loewdin_charges_e": {"Si223": 0.46, "mean of all atoms": 0.06}, "homo_lumo_gap_eV": {"r²SCAN+rVV10": 2.43, "HSE06-D3(BJ)": 3.25}}, {"state": "the path's start", "is": "no minimum, but the point from which DFT's free relaxation began, as the potential's search placed it", "energy_eV": -0.34, "lengths_Å": {"Si223–C30": 4.0, "Si223–Si15": 3.88}}, {"state": "the path's end", "is": "a minimum", "energy_eV": -3.16, "lengths_Å": {"Si223–C30": 1.91, "Si223–Si15": 2.25}, "stiff_vibrations_per_cm": [2176, 2267, 3018], "bonded_neighbours_Å": {"Si15": "C31 1.87, C27 1.87, C30 1.90, Si223 2.25", "C30": "Si46 1.88, Si14 1.89, Si15 1.90, Si223 1.91", "Si223": "H225 1.47, C30 1.91, Cl224 2.07, Si15 2.25"}, "loewdin_charges_e": {"Si15": 0.8, "C30": -0.99, "Si223": 0.71, "mean of all atoms": 0.04}, "gap_eV": {"r²SCAN+rVV10": 3.28, "HSE06-D3(BJ)": 3.88}, "dipole_e_Å": -2.42}]}, "structures": {"about": "Positions in Å of the reacting groups and the atoms that hold them, with the vacuum along +z. The slab is periodic in its plane, so two bonded atoms may be printed a cell apart. The minima and saddles are r²SCAN+rVV10's.", "the path's start": "Si14 3.11 8.80 12.74; Si15 6.09 8.83 12.45; C27 6.16 7.00 12.18; C30 4.60 9.66 12.12; C31 7.69 9.65 12.12; Si46 4.61 9.78 10.28; Si223 5.83 10.90 15.72; Cl224 6.51 12.86 15.62; H225 4.76 11.19 16.78", "the path's end": "Si14 3.06 8.73 12.71; Si15 6.17 8.76 12.71; C27 6.16 6.97 12.17; C30 4.60 9.68 12.16; C31 7.71 9.62 12.09; Si46 4.60 9.79 10.28; Si223 5.10 10.36 13.87; Cl224 6.13 12.12 14.22; H225 4.01 10.42 14.86"}, "run_times": ["relaxations with the learned potential PET-MAD and D3(BJ) (222 atoms): 56 s on 8 vCPUs (AMD EPYC).", "search for the step's paths with the learned potential PET-MAD and D3(BJ) (225 atoms): 3,887 s on 16 vCPUs (AMD EPYC).", "r²SCAN+rVV10 relaxation in our DFT code, with the learned potential PET-MAD choosing the steps (222 atoms): 125 s on 16 vCPUs (AMD EPYC).", "r²SCAN+rVV10 single point in our DFT code, with a search for lower electronic states, 3 runs (222 to 225 atoms): 175 to 310 s each on 16 vCPUs (AMD EPYC).", "r²SCAN+rVV10 relaxation of a molecule in our DFT code, with the learned potential PET-MAD choosing the steps (3 atoms): 22 s on 8 vCPUs (Intel Xeon).", "r²SCAN+rVV10 single point of a molecule in our DFT code, with a search for lower electronic states (3 atoms): 26 s on 8 vCPUs (AMD EPYC).", "r²SCAN+rVV10 search for saddles and their ends in our DFT code, with the learned potential PET-MAD choosing the steps (225 atoms): 502 s on 16 vCPUs (AMD EPYC).", "rev-vdW-DF2 single point of a molecule in our DFT code, with a search for lower electronic states (3 atoms): 26 s on 8 vCPUs (AMD EPYC).", "RPBE single point of a molecule in our DFT code, with a search for lower electronic states (3 atoms): 14 s on 8 vCPUs (AMD EPYC).", "HSE06-D3(BJ) single point of a molecule in our DFT code, with a search for lower electronic states (3 atoms): 21 s on 8 vCPUs (AMD EPYC).", "ωB97M-V single point of a molecule in our DFT code, with a search for lower electronic states (3 atoms): 48 s on 8 vCPUs (AMD EPYC).", "rev-vdW-DF2 single point in our DFT code, with a search for lower electronic states, 2 runs (222 to 225 atoms): 130 to 154 s each on 16 vCPUs (AMD EPYC).", "RPBE single point in our DFT code, with a search for lower electronic states, 2 runs (222 to 225 atoms): 99 to 114 s each on 16 vCPUs (AMD EPYC).", "HSE06-D3(BJ) single point in our DFT code, with a search for lower electronic states, 2 runs (222 to 225 atoms): 28 to 30 s each on one H200.", "ωB97M-V single point in our DFT code, with a search for lower electronic states, 2 runs (222 to 225 atoms): 76 to 86 s each on one H200.", "r²SCAN+rVV10 force constants by finite differences in our DFT code, 2 runs (222 to 225 atoms): 1,119 to 1,432 s each on 16 vCPUs (AMD EPYC).", "r²SCAN+rVV10 force constants by finite differences in our DFT code (3 atoms): 46 s on 8 vCPUs (AMD EPYC)."]}